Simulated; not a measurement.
{"formula": "Cs3CuHg2F9", "space_group": "C2/m", "property": "altermagnetism and spin splitting", "method": {"name": "r²SCAN+U (U = 3 eV on Cu)", "program": "dft", "known_error": "Its classing of a given order agreed with a second analysis for all 137 antiferromagnets in our tests, so it is as sure as the calculated order and structure."}, "notes": ["These values belong to the calculated collinear order, which may well not be the real one, and another order would have others.", "The values leave out spin–orbit coupling.", "The remaining notes are on the crystal's structure and ground state.", "In our tests on five chlorides and bromides, the gap in r²SCAN with a U was up to 1.5 eV too narrow. We have tested no fluoride, whose gap may be several eV too narrow.", "r²SCAN+U can choose the wrong magnetic order, or give one to a crystal that really has none.", "With a U, an order of the d orbitals can distort a crystal far more than it really does."], "structure": {"cell": {"a": 11.008, "b": 6.241, "c": 7.742, "beta": 91.28}, "sites": [["Cs", "2a", 0, 0, 0], ["Cs", "4i", 0.3298, 0, 0.6676], ["Cu", "2c", 0, 0, 0.5], ["Hg", "4i", 0.339, 0, 0.1812], ["F", "2b", 0, 0.5, 0], ["F", "4e", 0.25, 0.25, 0], ["F", "4i", 0.1753, 0, 0.3407], ["F", "8j", 0.0689, 0.2213, 0.6492]], "relaxed_in": "r²SCAN+U (U = 3 eV on Cu)", "starting_structure": "a calculated one from the Alexandria database"}, "values": {"is_altermagnet": false, "largest_spin_moment_within_a_sphere_μB": 0.79}, "ground_state": {"method": "r²SCAN+U", "program": "dft", "energy_above_hull_meV_per_atom": 13, "magnetic_order": "antiferromagnetic"}, "notes_on_the_results": {"notes": ["In the calculated order, spins are opposed in all of the Cu–Cu pairs at 6.24 Å and in half at 6.33 Å. The real crystal's pattern can be another.", "It isn't an altermagnet, since a translation takes one spin's atoms to the other's, which makes the two spins' bands the same at every k-point. None of the orders that were searched is one.", "The remaining notes are on the crystal's structure and ground state.", "The crystal's relaxation began in space group P-3m1 with 15 atoms in the primitive cell, and didn't keep that symmetry."]}}